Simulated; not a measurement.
{"formula": "SrAg2Au", "space_group": "Cmcm", "property": "Bader charges", "method": {"name": "r²SCAN, with Bader's analysis of the density", "program": "our DFT code", "known_error": "In our tests on over 100 crystals, our DFT code's and VASP's mean charges of an element differed by 0.01 e in the median, and by about 0.3 e at most, in perchlorates, where our DFT code's match a calculation with all the electrons."}, "notes": ["A Bader charge is not an oxidation state: in a salt it's usually smaller, and in an alloy it also counts how the atoms share the space.", "Our own script averages the atoms' charges, and gives any maximum of the density on a bond between two like atoms of a non-metal or metalloid to those atoms.", "Electrons between the atoms, as in an electride, count as an atom's unless the density has a maximum there.", "The values leave out spin–orbit coupling."], "structure": {"cell": {"a": 4.655, "b": 10.626, "c": 7.451}, "sites": [["Sr", "4c", 0, 0.0815, 0.25], ["Ag", "8f", 0, 0.3731, 0.0599], ["Au", "4c", 0, 0.7885, 0.25]], "relaxed_in": "r²SCAN", "starting_structure": "a calculated one from the Alexandria database"}, "values": {"mean_charges_e": {"Sr": 1.42, "Ag": -0.31, "Au": -0.79}, "mean_basin_volumes_Å3": {"Sr": 19.0, "Ag": 23.5, "Au": 26.3}}, "ground_state": {"method": "r²SCAN", "program": "our DFT code", "energy_above_hull_meV_per_atom": 35, "magnetic_order": "none"}, "run_times": {"this_property": ["Our DFT code, r²SCAN single point with Bader charges (8 atoms, 540 k-points): 55 s on 4 vCPUs (Intel Xeon)."]}}